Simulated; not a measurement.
{"formula": "AcGeMoO6", "space_group": "P312", "property": "orbital make-up of the electronic states", "method": {"name": "r²SCAN+U (U = 2.7 eV on Mo), with Löwdin's projections of the states", "program": "our DFT code", "known_error": "In our tests on eleven compounds of Cr to Ni, VASP's U, which acts on other orbitals than our DFT code's, gave the d states 1 to 9 points more of the valence edge, in one made the lowest empty state another band's, and moved the d states' centre up by up to 0.4 eV and the anion's p down by up to 0.6 in the five where those were compared, while another choice of orbitals often changes a share by 10 to 60% of itself."}, "notes": ["Our DFT code projects the states on free atoms' orbitals, made orthogonal by Löwdin's method, and our own script averages over energy, so counts and shares are approximate.", "A shell's centre is the mean energy of the middle 80% of its filled states, over all its element's atoms, and its marks are the means around their 10% and 90% points. Its count includes its share of the bonds, so a formally empty shell has one too.", "What a shell has below the lowest energy that is counted, as in the 2s bands of N, O and F, is left out, so its count can be short.", "Energies are from the valence-band top, and states are counted down to −12 eV, or −17 for Ge 4s. A shell may have gaps between its marks, so its centre is a mean and needn't be a level. Weight in a distant band can pull a mark far out, and the centre too.", "The U lowers the filled states of the shell that it acts on and raises the empty ones, so these figures depend on its size.", "The shares of the highest filled and the lowest empty state are means over any states that are degenerate with them. Those within 0.3 eV can differ, since a flatter band nearby can outweigh that state.", "The rest of the states lies in shells that aren't named, such as most elements' outer s, or in no orbital, as between the atoms. Most metals' empty p shells aren't projected on, so their neighbours' counts and shares take in part of that weight.", "The d shell of Ac is wide enough to take in part of the neighbours' states, so its weight in the filled states can be too high.", "The f shell of Ac is empty in the free atom, so its count is mixed in from other states, and its weight in the filled states depends much on the projection.", "The values leave out spin–orbit coupling.", "The remaining notes are on the crystal's structure and ground state.", "The gap in r²SCAN+U may be too narrow, but a U on Mo or W can also open a gap in a crystal that is really a metal.", "r²SCAN+U can choose the wrong magnetic order, or give one to a crystal that really has none.", "A U can give moments to a compound with one d electron that really has none, as it does the metal SrVO₃, and VO₂, whose ions really pair."], "caution": "The crystal's structure or ground state is in some doubt; see the notes after the results.", "structure": {"cell": {"a": 5.174, "c": 5.308}, "sites": [["Ac", "1a", 0, 0, 0], ["Ge", "1d", "1/3", "2/3", 0.5], ["Mo", "1f", "2/3", "1/3", 0.5], ["O", "6l", 0.0106, 0.395, 0.2961]], "relaxed_in": "r²SCAN+U (U = 2.7 eV on Mo)", "starting_structure": "a calculated one from the Alexandria database"}, "values": {"filled_shells": {"Ac 6d": {"electrons_per_atom": 0.9, "centre_eV": -4.12, "lower_mark_eV": -6.4, "upper_mark_eV": -2.4}, "Ac 5f": {"electrons_per_atom": 0.4, "centre_eV": -3.48, "lower_mark_eV": -6.0, "upper_mark_eV": -2.1}, "Ge 4s": {"electrons_per_atom": 0.6, "centre_eV": -8.25, "lower_mark_eV": -8.9, "upper_mark_eV": -4.9}, "Ge 4p": {"electrons_per_atom": 0.9, "centre_eV": -5.73, "lower_mark_eV": -6.6, "upper_mark_eV": -3.4}, "Mo 4d": {"electrons_per_atom": 3.4, "centre_eV": -4.64, "lower_mark_eV": -6.6, "upper_mark_eV": -0.7}, "O 2p": {"electrons_per_atom": 4.8, "centre_eV": -3.63, "lower_mark_eV": -6.4, "upper_mark_eV": -2.1}}, "shares_within_0.3_eV_of_the_valence_band_top_percent": {"Mo 4d": 49, "O 2p": 44, "Ac 6d": 2, "Ge 4s": 1, "Ge 4p": 1, "Ac 5f": 1, "the rest": 2}, "shares_within_0.3_eV_of_the_conduction_band_bottom_percent": {"Mo 4d": 64, "O 2p": 26, "Ac 6d": 2, "Ge 4s": 2, "Ge 4p": 1, "Ac 5f": 1, "the rest": 3}, "shares_of_the_highest_filled_state_percent": {"O 2p": 48, "Mo 4d": 47, "Ge 4p": 1, "Ac 6d": 1, "Ge 4s": 1, "the rest": 2}, "shares_of_the_lowest_empty_state_percent": {"Mo 4d": 64, "O 2p": 22, "Ac 6d": 4, "Ge 4s": 4, "Ge 4p": 1, "Ac 5f": 1, "the rest": 4}}, "ground_state": {"method": "r²SCAN+U", "program": "our DFT code", "energy_above_hull_meV_per_atom": 35, "magnetic_order": "antiferromagnetic"}, "notes_on_the_results": {"notes": ["The remaining notes are on the crystal's structure and ground state.", "The electrons with a U may settle in several states, and this is the lowest that a search found in this cell."]}, "run_times": {"this_property": ["Our DFT code, r²SCAN+U single point with density of states (18 atoms, 6×6×6 k-mesh, 13×13×13 k-mesh for the density of states, spin-polarised): 6.0 min on 16 vCPUs (Intel Xeon)."]}}